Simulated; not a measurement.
{"formula": "NpSe2S", "space_group": "P2_1/m", "property": "refractive index and optical absorption", "method": {"name": "r²SCAN+rVV10 by independent particles, moved to HSE06's gap, without excitons, local fields, phonons or spin–orbit coupling", "program": "dft", "known_error": "In our test on PbTe, whose gap spin–orbit coupling nearly closes, this method falsely made it a solar cell of 28% efficiency."}, "notes": ["Spin–orbit coupling, which is left out, splits a partly filled f shell, and may change the gap and this spectrum markedly.", "The onsets share the error of HSE06's gap. We have no test on such magnets, and in our tests on four magnetic dioxides of actinides HSE06 missed the measured gap by 0.3 eV on average.", "The remaining notes are on the crystal's structure and ground state.", "A partly filled 5f shell has several states in r²SCAN, and a calculation can end in one that is up to 0.1 eV per atom above the lowest, with another gap and another ranking of the magnetic orders.", "The ground state's moments on neptunium are the spins alone, without the orbital moments that spin–orbit coupling brings. The real moments on neptunium, and their order, may be quite different, or they may vanish.", "r²SCAN puts the filled 5f levels of neptunium too high and the empty ones too low, so the real gap may be much wider than r²SCAN's.", "With spin–orbit coupling a gap in r²SCAN+rVV10 is usually too narrow, so it needn't be nearer the real one than the gap without.", "r²SCAN+rVV10 can choose the wrong magnetic order, or give one to a crystal that really has none."], "caution": "Some of these results are doubtful; see the notes after them.", "values": {"refractive_index_at_long_wavelengths": 2.92, "electronic_permittivity": 8.57, "refractive_index_at_589_nm": 3.33, "refractive_index_at_589_nm_by_polarisation": {"nearly perpendicular to the ab plane": 3.09, "along b": 3.36, "at 8° from a": 3.52}, "birefringence_at_long_wavelengths": 0.634, "birefringence_at_589_nm": 0.435, "abbe_number": null, "onset_of_direct_absorption_at_1_per_μm_eV": 1.33, "onset_above_band_gap_eV": 0.0, "onset_of_direct_absorption_at_10_per_μm_eV": 2.14, "direct_absorption_at_589_nm_per_μm": 8.4, "efficiency_of_an_ideal_solar_cell_0.5_μm_thick_by_direct_absorption_percent": 33.2}, "structure": {"cell": {"a": 5.441, "b": 4.057, "c": 9.344, "beta": 97.33}, "sites": [["Np", "2e", 0.2186, 0.25, 0.3551], ["Se", "2e", 0.0467, 0.25, 0.8239], ["Se", "2e", 0.6222, 0.25, 0.8396], ["S", "2e", 0.7359, 0.25, 0.4446]], "relaxed_in": "r²SCAN+rVV10", "starting_structure": "a guess, made by putting other elements into another crystal's structure, and relaxing or resizing it with learned potentials"}, "ground_state": {"method": "r²SCAN+rVV10", "program": "dft", "energy_above_hull_meV_per_atom": 1, "magnetic_order": "antiferromagnetic", "kind_of_order_is_decided_in_this_method": false}, "notes_on_the_results": {"notes": ["Spin–orbit coupling takes much of r²SCAN+rVV10's gap, so this spectrum, which lacks it, may be far from the real one.", "Every transition is moved up by 1.15 eV, which makes the least direct gap 1.33 eV, as in HSE06. That is also its band gap.", "The transition across r²SCAN+rVV10's least direct gap is weak: its Kane energy 2|p|²/m is 0.41 eV, as a mean over polarisations. That is summed over the 2 transitions within about 0.03 eV of the lowest. The first transition at that point whose mean Kane energy is 1 eV or more lies 1.95 eV higher.", "Some polarisation reaches 1 per μm at 1.33 eV, and at 2.09 eV all of them do, a spread of 0.75 eV. The first polarisation lies along a and the last perpendicular to the ab plane, 89° apart.", "Up to 8 eV, the mean ε₂, smoothed by 0.1 eV, has peaks of 2.7 at 1.4 eV, 5.7 at 3.6 eV, 8.0 at 5.2 eV and 7.2 at 6.2 eV.", "Light of 589 nm lies above the direct gap, so the index there is the real part of a complex one, which we haven't tested and which can change fast with the wavelength. The mean index doesn't rise from 656 nm to 486, where it is 3.20 and 3.13, so it has no Abbe number.", "The mean indices, the absorption, its onsets and the efficiency are from n and k averaged over the three principal polarisations, whose permittivities are the eigenvalues of the complex tensor. The electronic permittivity is the mean of those eigenvalues in the static limit, and so needn't be the mean index squared. At 589 nm the three polarisations have indices of 3.09, 3.36 and 3.52, and coefficients 4πk/λ of 1.3, 5.9 and 18 per μm. The onsets that are given for single polarisations are for linear ones, which needn't be these. Where the polarisations differ much, a real film or powder can be far from their mean, depending on its grains' size and orientation.", "Sunlight (AM1.5G) offers 35.2 mA/cm² above the band gap of 1.33 eV, of which a film 500 nm thick on a mirror, with no reflection at its front, absorbs 34.7. With only the radiative loss of a perfect absorber with that gap, a film's efficiency would be 33.2%. That is as uncertain as the absorption near the edge.", "The shift exceeds the gap that it corrects, so the strength of the absorption near the edge is uncertain. Where that absorption is strong, the index is uncertain too, even at long wavelengths. In a magnet one shift for all transitions is crude, and those within an ion's own shell, which colour many such crystals, are missing. Local fields would lower the index and the absorption most for light polarised perpendicular to its layers. In our tests on four layered semiconductors, that index less the one within the layers was 0.2 to 0.6 too high, so a large birefringence may be half the real one, and a small one many times too small or of the wrong sign. With Np, spin–orbit coupling could lower the edge by anything from almost nothing to about 1.2 eV, and no value from this spectrum is corrected for that. If p, d or f levels of Np form a band edge, spin–orbit coupling mixes them, which can brighten a weak or forbidden transition, though not one that parity forbids, and can shrink the spread between polarisations. r²SCAN+rVV10 misplaces the f levels of Np, so the transitions from or to them are unreliable.", "The remaining notes are on the crystal's structure and ground state.", "The magnetic order is undecided, since the lowest states are too close to rank with confidence."]}, "run_times": {"this_property": ["HSE06 single point with band energies, 2 runs (16 atoms, 18 k-points, bands at 8 k-points, spin-polarised): 6.8 to 9.4 min each on 16 vCPUs (AMD EPYC).", "PBEsol+U single point, 2 runs (16 atoms, 12 k-points, spin-polarised): 37 s to 4.8 min each on 4 vCPUs (Intel Xeon).", "PBEsol+U search for the lowest filling of the orbitals (16 atoms, 12 k-points, spin-polarised, light settings): 14 min on 4 vCPUs (Intel Xeon).", "r²SCAN+rVV10 single point with independent-particle optics, 2 runs (16 atoms, 224 k-points, spin-polarised): 3.3 min (1 k-point for the optics, 69 empty bands) and 66 min (123 empty bands, k·p interpolation between the k-points) on 16 vCPUs (Intel Xeon).", "Together these used 24 vCPU-hours."]}}